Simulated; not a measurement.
{"formula": "Ta8Fe", "space_group": "I4/mmm", "property": "Bader charges", "method": {"name": "r²SCAN, with Bader's analysis of the density", "program": "our DFT code", "known_error": "In our tests on over 100 crystals, our DFT code's and VASP's mean charges of an element differed by 0.01 e in the median, and by about 0.3 e at most, in perchlorates, where our DFT code's match a calculation with all the electrons."}, "notes": ["Sites are numbered by element in the order of the structure's list, and are given only where an element's atoms differ by 0.05 e or more.", "A Bader charge is not an oxidation state: in a salt it's usually smaller, and in an alloy it also counts how the atoms share the space.", "Our own script averages the atoms' charges, and gives any maximum of the density on a bond between two like atoms of a non-metal or metalloid to those atoms.", "Electrons between the atoms, as in an electride, count as an atom's unless the density has a maximum there.", "The values leave out spin–orbit coupling.", "The remaining notes are on the crystal's structure and ground state.", "r²SCAN puts the magnetic metals Cr, Fe and Co too low in energy beside many of their compounds, so one that has been made can seem unstable, most of all where that element is among its competing phases.", "r²SCAN can give a metal moments that are too large, or that the real one lacks, and can choose the wrong order."], "caution": "The crystal's structure or ground state is in some doubt; see the notes after the results.", "structure": {"cell": {"a": 9.749, "c": 3.269}, "sites": [["Ta", "8h", 0.339, 0.339, 0], ["Ta", "8i", 0.3325, 0, 0], ["Fe", "2a", 0, 0, 0]], "relaxed_in": "r²SCAN", "starting_structure": "a calculated one from the Alexandria database"}, "values": {"mean_charges_e": {"Ta": 0.09, "Fe": -0.75}, "charges_of_unlike_sites_e": {"Ta1": 0.19, "Ta2": 0.0}, "mean_basin_volumes_Å3": {"Ta": 17.5, "Fe": 15.4}}, "ground_state": {"method": "r²SCAN", "program": "our DFT code", "energy_above_hull_meV_per_atom": 51, "magnetic_order": "antiferromagnetic", "kind_of_order_is_decided_in_this_method": false}, "notes_on_the_results": {"notes": ["The remaining notes are on the crystal's structure and ground state.", "The magnetic order is undecided, since the lowest states are too close to rank with confidence.", "In its magnetic order, a distortion strains the crystal by up to 0.2%, which is averaged out in the structure that is given."]}, "run_times": {"this_property": ["Our DFT code, r²SCAN single point with Bader charges (18 atoms, 324 k-points, spin-polarised): 81 s on 16 vCPUs (AMD EPYC)."]}}